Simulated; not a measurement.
{"material": "amorphous SiO₂/largely crystalline HfO₂ with an oxide layer of 75% Hg and 25% Ta", "family": "dipole layers between amorphous silica and largely crystalline hafnia", "design": {"dopant": "Hg", "codopant": "Ta", "share": 25}, "added_cations_1e14_per_cm2": {"Hg": 5.44, "Ta": 1.81}, "method": "Learned potentials made this structure. NEP89 quenched the two films, and PET-MAD relaxed them, and then, with every mass set to 25 u, melted the middle of the stack at 5000 K, held it at 3200 K for 4.5 ps, cooled it to 1400 K in 9 ps and then to 100 K, and relaxed it. r²SCAN at 500 eV (PAW, Γ point, dipole correction) then relaxed it for up to 12 steps, towards 0.12 eV/Å. Atoms tagged 0 stayed where the potentials put them, and those tagged 2 moved as one body. The undoped stacks' and crystalline oxides' values were calculated beforehand in the DFT code, with the same PAW files. A threshold shift is the vacuum step of a blank, which is the same stack with a layer of HfO₂, less this stack's.", "check_against_measurements": "This method missed its check: for six elements, differences between mean shifts were 0.32 V off, where 0.25 was allowed and predicting no change gives 0.44. That supports a large change's direction, and not its size. The other quantities are unchecked. No measured shift was compared for Hg.", "limits": "There is no silicon channel, gate metal or fixed charge, and the layer was put at the interface by hand. The potentials have no explicit long-range electrostatics. PET-MAD's energies favour large dipoles more than r²SCAN's do, so it probably exaggerates differences between layers. The slab's free faces can set its gap. The melt's height is fixed by an assumed volume for each oxide, which the added thickness mostly repeats.", "note": "This is one small glass. Its step scatters from glass to glass by 0.6 to 1.2 V, depending on the layer, so only the mean of many is a prediction. A state's shares are as the DFT code divides it among the atoms, and another division would give other shares.", "zero_of_the_shifts": "The blank only adds HfO₂ to HfO₂, which should shift nothing, yet its vacuum step lies 0.26 ± 0.05 V from that of the stack with no layer, for an unknown cause. So the zero of these shifts is unsure by about that much, and those from the blank were mostly more negative than the measured ones.", "r2SCAN": {"vacuum_step_hafnia_less_silica_eV": -1.543, "slab_gap_eV": 1.716, "highest_filled_state_shares": {"Si": 0.0, "O": 0.91, "Hf": 0.03, "Hg": 0.06, "Ta": 0.0}, "lowest_empty_state_shares": {"Si": 0.0, "O": 0.42, "Hf": 0.04, "Hg": 0.52, "Ta": 0.01}, "threshold_shift_V": 0.15, "largest_force_left_eV_per_angstrom": 0.427, "dopants": {"Hg": {"effective_coordination_number": 2.35, "oxygen_bond_angstrom": 2.058, "share_of_its_oxygens_on_Si": 0.15, "share_of_its_oxygens_on_Hf": 0.77}, "Ta": {"effective_coordination_number": 5.14, "oxygen_bond_angstrom": 1.956, "share_of_its_oxygens_on_Si": 0.18, "share_of_its_oxygens_on_Hf": 0.64}}, "Si_O_Si_bridges": 46, "oxygens_on_one_Si": 4, "O_O_bonds": 0}, "structure_from_the_learned_potentials": {"cell_angstrom": [10.5, 10.5, 29.0], "elements": "Si O O O O O O O O O Si Si O Si O O O O O Si O O Si Si Si O O Si O O O O O Si Si Si Si O O O Si O Si O O Si O Si O O O O O O O Si Si O O Si O Si Si O O Si O O O O O Si Hf Hf O Hf Hf O O O Hf O Hf O O O O O O O O O O O Hf Hf O O O O O O O O O O O Hf O O O Hf O Hf Hf O Hf O O Hf O Hf Hf O O Hf O O Hf O O Hf Hf O Hf O O O Hf O Hf O O Hf Hg Hg Hg O O Hg Ta O O O O O Ta Hg O Hg O O O", "tags": "0100100000001111101000011001101000111101010101101010101100100110000111101112121222122222222111221122211212211212121112121222111221112121111212211111111111111111111", "positions_angstrom": [[1.001, 0.464, 6.125], [0.391, 7.754, 11.913], [0.733, 9.462, 5.499], [10.414, 1.648, 5.784], [2.785, 8.698, 11.553], [9.079, 9.995, 8.463], [3.467, 5.588, 7.338], [7.79, 6.24, 5.137], [2.524, 7.428, 5.512], [0.857, 7.606, 7.45], [3.625, 1.691, 6.589], [9.263, 5.832, 5.72], [8.684, 1.782, 12.526], [4.18, 9.512, 11.526], [6.133, 1.796, 12.285], [7.351, 4.053, 12.012], [7.246, 6.62, 11.488], [1.061, 4.887, 7.687], [0.803, 9.243, 9.795], [0.24, 6.236, 8.08], [2.949, 3.075, 7.076], [9.174, 3.035, 7.817], [0.988, 7.881, 5.848], [8.035, 5.247, 11.181], [3.461, 2.751, 10.367], [4.939, 6.402, 5.189], [7.831, 2.153, 5.759], [0.911, 1.391, 11.204], [0.23, 6.386, 9.664], [4.55, 7.909, 7.269], [4.813, 2.093, 9.752], [6.599, 3.22, 7.817], [0.977, 0.293, 7.731], [2.572, 4.368, 7.95], [7.504, 2.45, 11.705], [0.043, 10.423, 8.985], [0.37, 6.233, 11.276], [7.437, 8.997, 10.308], [10.41, 6.859, 5.127], [5.38, 8.481, 11.916], [3.802, 6.824, 6.304], [7.718, 2.355, 10.069], [9.294, 2.764, 6.193], [8.045, 4.826, 9.58], [5.089, 1.95, 5.921], [6.424, 7.835, 10.857], [2.98, 4.032, 9.489], [7.906, 3.385, 8.794], [2.295, 1.631, 10.377], [3.947, 0.714, 7.822], [4.052, 0.309, 12.476], [9.305, 6.053, 7.344], [10.346, 1.174, 9.994], [6.349, 5.993, 7.299], [3.818, 3.0, 11.94], [4.606, 1.808, 12.809], [7.565, 9.588, 8.793], [6.233, 4.165, 5.362], [1.694, 5.426, 11.66], [6.339, 5.727, 5.692], [6.504, 0.295, 8.567], [4.987, 0.643, 9.037], [1.212, 9.031, 11.351], [2.498, 0.951, 5.677], [7.126, 8.416, 7.774], [6.422, 2.822, 6.23], [9.533, 4.225, 5.468], [9.53, 5.473, 11.758], [5.624, 7.212, 9.58], [5.324, 10.345, 18.457], [4.501, 9.963, 10.008], [5.906, 7.376, 8.004], [1.812, 3.61, 19.623], [8.854, 2.095, 19.863], [4.32, 5.794, 17.417], [8.809, 7.225, 23.444], [5.179, 8.771, 19.734], [1.806, 8.479, 21.859], [3.405, 9.864, 20.251], [1.809, 0.505, 22.054], [3.558, 9.892, 22.343], [5.308, 8.48, 21.861], [8.882, 5.415, 19.475], [0.061, 6.075, 23.867], [3.558, 3.268, 23.814], [8.808, 5.753, 22.058], [0.058, 8.515, 23.816], [5.307, 3.229, 21.858], [7.054, 3.267, 23.814], [7.058, 8.518, 23.819], [3.56, 0.828, 23.868], [0.067, 4.517, 20.302], [3.52, 4.549, 20.247], [1.573, 6.919, 15.818], [3.558, 4.64, 22.343], [0.058, 9.89, 22.346], [7.09, 9.412, 20.292], [9.963, 7.223, 19.658], [0.059, 3.267, 23.812], [7.057, 0.828, 23.873], [1.809, 3.23, 21.858], [9.564, 0.298, 14.71], [8.868, 3.54, 18.613], [3.559, 6.078, 23.87], [6.153, 7.291, 18.758], [8.807, 8.48, 21.861], [5.31, 0.504, 22.054], [2.744, 2.053, 16.058], [5.583, 8.495, 16.21], [5.307, 5.754, 22.055], [8.289, 5.92, 17.654], [7.058, 9.89, 22.348], [3.141, 1.862, 19.695], [1.81, 7.225, 23.441], [5.139, 1.964, 19.123], [4.542, 1.846, 17.118], [7.144, 7.483, 16.853], [8.807, 0.503, 22.059], [1.784, 8.917, 18.453], [5.309, 1.975, 23.442], [6.871, 0.783, 15.78], [8.808, 1.976, 23.443], [5.308, 7.225, 23.444], [7.057, 6.079, 23.868], [5.564, 3.756, 18.58], [2.544, 5.373, 16.909], [3.416, 10.49, 15.576], [0.059, 0.828, 23.868], [1.809, 1.977, 23.441], [3.764, 7.224, 19.858], [0.24, 9.796, 20.262], [1.713, 7.525, 19.774], [7.057, 4.641, 22.343], [0.582, 1.862, 19.784], [0.059, 4.641, 22.342], [7.069, 5.176, 20.264], [8.421, 8.687, 17.65], [1.82, 0.84, 17.558], [5.285, 10.44, 16.435], [1.811, 5.755, 22.051], [8.934, 9.03, 19.554], [3.554, 8.519, 23.813], [8.807, 3.229, 21.859], [5.118, 5.521, 19.3], [6.111, 2.963, 15.476], [2.402, 8.811, 15.891], [8.159, 4.292, 16.239], [2.153, 3.476, 17.612], [8.133, 7.051, 15.144], [9.036, 0.44, 16.651], [1.82, 0.367, 19.327], [0.651, 2.532, 12.274], [6.936, 1.766, 19.993], [4.349, 2.13, 14.361], [0.913, 10.468, 12.058], [1.341, 1.775, 14.736], [10.104, 1.909, 13.918], [10.071, 7.03, 15.411], [9.561, 3.364, 14.863], [2.159, 4.621, 13.422], [1.66, 5.81, 18.682], [2.727, 4.127, 15.282], [9.014, 0.453, 18.71]]}, "structure_after_r2SCAN": {"cell_angstrom": [10.5, 10.5, 29.0], "elements": "Si O O O O O O O O O Si Si O Si O O O O O Si O O Si Si Si O O Si O O O O O Si Si Si Si O O O Si O Si O O Si O Si O O O O O O O Si Si O O Si O Si Si O O Si O O O O O Si Hf Hf O Hf Hf O O O Hf O Hf O O O O O O O O O O O Hf Hf O O O O O O O O O O O Hf O O O Hf O Hf Hf O Hf O O Hf O Hf Hf O O Hf O O Hf O O Hf Hf O Hf O O O Hf O Hf O O Hf Hg Hg Hg O O Hg Ta O O O O O Ta Hg O Hg O O O", "tags": "0100100000001111101000011001101000111101010101101010101100100110000111101112121222122222222111221122211212211212121112121222111221112121111212211111111111111111111", "positions_angstrom": [[1.001, 0.464, 6.125], [0.388, 7.823, 11.946], [0.733, 9.462, 5.499], [10.414, 1.648, 5.784], [2.775, 8.807, 11.627], [9.079, 9.995, 8.463], [3.467, 5.588, 7.338], [7.79, 6.24, 5.137], [2.524, 7.428, 5.512], [0.857, 7.606, 7.45], [3.625, 1.691, 6.589], [9.263, 5.832, 5.72], [8.755, 1.6, 12.389], [4.206, 9.561, 11.56], [6.211, 1.782, 12.257], [7.502, 3.994, 12.056], [7.194, 6.572, 11.508], [1.061, 4.887, 7.687], [0.806, 9.298, 9.834], [0.24, 6.236, 8.08], [2.949, 3.075, 7.076], [9.174, 3.035, 7.817], [0.988, 7.881, 5.848], [8.06, 5.242, 11.198], [3.518, 2.762, 10.369], [4.939, 6.402, 5.189], [7.831, 2.153, 5.759], [0.941, 1.456, 11.137], [0.156, 6.47, 9.65], [4.55, 7.909, 7.269], [4.858, 2.108, 9.741], [6.599, 3.22, 7.817], [0.977, 0.293, 7.731], [2.572, 4.368, 7.95], [7.579, 2.402, 11.667], [0.04, 10.44, 8.975], [0.35, 6.324, 11.246], [7.437, 8.978, 10.308], [10.41, 6.859, 5.127], [5.374, 8.482, 11.926], [3.802, 6.824, 6.304], [7.74, 2.333, 10.041], [9.294, 2.764, 6.193], [8.052, 4.814, 9.605], [5.089, 1.95, 5.921], [6.417, 7.822, 10.862], [2.994, 4.026, 9.492], [7.906, 3.385, 8.794], [2.367, 1.624, 10.395], [3.947, 0.714, 7.822], [4.13, 0.353, 12.53], [9.305, 6.053, 7.344], [10.385, 1.235, 9.935], [6.349, 5.993, 7.299], [3.896, 3.02, 11.948], [4.713, 1.853, 12.833], [7.565, 9.588, 8.793], [6.233, 4.165, 5.362], [1.71, 5.536, 11.528], [6.339, 5.727, 5.692], [6.504, 0.295, 8.567], [4.992, 0.651, 9.032], [1.205, 9.108, 11.388], [2.498, 0.951, 5.677], [7.126, 8.416, 7.774], [6.422, 2.822, 6.23], [9.533, 4.225, 5.468], [9.542, 5.548, 11.779], [5.619, 7.214, 9.581], [5.488, 10.501, 18.245], [4.507, 9.997, 10.039], [5.906, 7.376, 8.004], [1.954, 3.642, 19.412], [9.018, 2.138, 19.659], [4.512, 5.745, 17.103], [8.963, 7.278, 23.192], [5.342, 8.865, 19.471], [1.959, 8.532, 21.608], [3.561, 9.898, 19.999], [1.962, 0.558, 21.803], [3.712, 9.944, 22.092], [5.461, 8.532, 21.61], [9.025, 5.468, 19.241], [0.215, 6.128, 23.616], [3.711, 3.321, 23.563], [8.962, 5.806, 21.806], [0.212, 8.568, 23.565], [5.46, 3.282, 21.607], [7.208, 3.32, 23.562], [7.211, 8.57, 23.568], [3.713, 0.881, 23.616], [0.214, 4.584, 20.046], [3.72, 4.565, 19.961], [1.758, 7.017, 15.56], [3.712, 4.693, 22.092], [0.212, 9.943, 22.094], [7.236, 9.453, 20.033], [10.077, 7.245, 19.371], [0.212, 3.32, 23.561], [7.211, 0.881, 23.621], [1.962, 3.283, 21.607], [9.7, 0.084, 14.538], [9.037, 3.582, 18.4], [3.712, 6.13, 23.619], [6.256, 7.39, 18.417], [8.961, 8.532, 21.61], [5.464, 0.557, 21.802], [2.821, 2.115, 15.886], [5.953, 8.873, 15.901], [5.461, 5.807, 21.803], [8.25, 5.838, 17.363], [7.211, 9.943, 22.096], [3.252, 1.897, 19.529], [1.963, 7.278, 23.19], [5.277, 2.031, 19.065], [4.539, 1.963, 17.078], [7.299, 7.61, 16.564], [8.961, 0.556, 21.807], [1.962, 8.974, 18.205], [5.462, 2.028, 23.19], [7.063, 1.419, 15.853], [8.962, 2.029, 23.192], [5.461, 7.278, 23.192], [7.21, 6.131, 23.616], [5.813, 3.794, 18.303], [2.669, 5.446, 16.678], [3.588, 10.583, 15.471], [0.212, 0.881, 23.617], [1.963, 2.03, 23.19], [3.946, 7.269, 19.589], [0.404, 9.808, 20.008], [1.894, 7.607, 19.54], [7.21, 4.694, 22.092], [0.708, 1.904, 19.59], [0.213, 4.694, 22.091], [7.199, 5.288, 20.004], [8.636, 8.667, 17.426], [1.881, 0.919, 17.366], [5.504, 10.759, 16.213], [1.964, 5.808, 21.8], [9.086, 9.058, 19.338], [3.708, 8.571, 23.562], [8.961, 3.282, 21.608], [5.276, 5.611, 19.038], [6.086, 3.373, 16.065], [2.604, 8.886, 15.65], [8.874, 4.408, 16.045], [2.22, 3.566, 17.399], [8.314, 7.109, 14.899], [9.345, 0.437, 16.48], [1.957, 0.404, 19.112], [0.659, 2.602, 12.201], [7.097, 1.824, 19.834], [4.578, 2.19, 14.406], [0.874, 10.566, 12.072], [1.374, 1.758, 14.62], [10.171, 1.74, 13.745], [10.262, 7.18, 15.123], [9.446, 3.18, 14.634], [2.222, 4.739, 13.255], [1.826, 5.923, 18.433], [2.778, 4.161, 15.076], [9.139, 0.483, 18.499]]}, "run_times": ["melt and quench of 2 cells with the learned potential PET-MAD, 64 runs (163 atoms): 2,090 to 4,747 s each on 4 vCPUs (AMD EPYC, Intel Xeon).", "r²SCAN relaxation, 121 runs (163 atoms): 178 to 1,068 s each on 16 vCPUs (AMD EPYC, Intel Xeon).", "HSE06 single point, 3 runs (163 atoms): 569 to 988 s each on 16 vCPUs (AMD EPYC, Intel Xeon)."]}